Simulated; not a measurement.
{"formula": "Sr4Rh", "space_group": "Cmce", "property": "one free layer's structure and bands, and the energy to peel it off the crystal", "method": {"name": "r²SCAN+rVV10", "program": "dft", "known_error": "In our tests its exfoliation energies lay within the wide scatter of measurements for three crystals and 35% under the one measurement for a fourth, and of gapless layers only graphene has been compared, whose work function it put 0.3 eV too low."}, "notes": ["The layer's values leave out spin–orbit coupling.", "The layer was relaxed with about 14 Å of vacuum between its images, keeping its symmetry, and wasn't tested for distortions or unstable vibrations. Its cell is converged to about 0.3% by its stress, with any steps made between relaxations in fixed cells.", "The space group and the ground state are the bulk crystal's, as are the sizes of the errors in the later notes, though their warnings about the method hold for the layer too."], "caution": "Some of these results are doubtful; see the notes after them.", "values": {"exfoliation_energy_meV_per_Å2": 45.5, "exfoliation_energy_meV_per_atom": 270, "layer_band_gap_eV": 0.0, "layer_states_at_fermi_level_per_eV_per_atom": 0.68, "layer_work_function_eV": 2.63, "layer_magnetic_order": "none", "layer_thickness_between_outermost_nuclei_Å": 4.69, "layer_strain_when_freed_percent": {"least": -0.4, "greatest": 1.4}, "layer_spacing_in_the_crystal_Å": 7.38, "shortest_contact_between_layers_Å": 4.35}, "structure": {"free_layer": {"layer_group_in_its_standard_setting": "pman", "cell": {"a": 7.001, "b": 8.572, "gamma": 90.0}, "columns": ["element", "x", "y", "height_Å"], "atoms": [["Sr", 0.7305, 0.5, -2.345], ["Sr", 0.7695, 0.0, -2.345], ["Sr", 0.25, 0.25, -1.114], ["Sr", 0.25, 0.75, -1.114], ["Sr", 0.75, 0.25, 1.114], ["Sr", 0.75, 0.75, 1.114], ["Sr", 0.2305, 0.0, 2.345], ["Sr", 0.2695, 0.5, 2.345], ["Rh", 0.0, 0.0, 0.0], ["Rh", 0.5, 0.5, 0.0]], "relaxed_in": "r²SCAN+rVV10"}, "bulk_crystal": {"cell": {"a": 8.451, "b": 14.767, "c": 7.029}, "sites": [["Sr", "8e", 0.25, 0.0773, 0.25], ["Sr", "8f", 0, 0.163, 0.7761], ["Rh", "4a", 0, 0, 0]], "relaxed_in": "r²SCAN+rVV10", "starting_structure": "a calculated one from the Open Quantum Materials Database"}}, "ground_state": {"method": "r²SCAN+rVV10", "program": "dft", "energy_above_hull_meV_per_atom": 6, "magnetic_order": "none"}, "notes_on_the_results": {"notes": ["Those differ slightly, which adds to the error of any difference between the runs, and can by itself fail a check.", "The shortest contact between the crystal's layers is Sr–Sr, which may be partly a chemical bond, unlike those in the van der Waals crystals of our tests."]}, "run_times": {"this_property": ["r²SCAN+rVV10 single point, 7 runs (10 atoms, 504 k-points): 21 to 38 s each on 16 vCPUs (AMD EPYC), summing to 3.4 min.", "r²SCAN+rVV10 single point, 4 runs (10 atoms, 56 k-points, cell with vacuum): from 28 s to 2.2 min (spin-polarised) on 16 vCPUs (AMD EPYC), summing to 5.5 min.", "r²SCAN+rVV10 relaxation in a fixed cell, 4 runs (10 atoms, 56 k-points, cell with vacuum): from 66 s (3 steps) to 1.9 min (5 steps) on 16 vCPUs (AMD EPYC), summing to 5.9 min.", "r²SCAN+rVV10 single point with band energies (10 atoms, 56 k-points, bands at 66 k-points, cell with vacuum): 55 s on 16 vCPUs (AMD EPYC).", "Together these used 4.2 vCPU-hours."]}}